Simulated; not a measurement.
{"formula": "MgCrV(PO4)2(OH)2", "space_group": "P-1", "property": "Bader charges", "method": {"name": "r²SCAN+U (U = 1 eV on Cr and 1 eV on V), with Bader's analysis of the density", "program": "our DFT code", "known_error": "In our tests on over 100 crystals, our DFT code's and VASP's mean charges of an element differed by 0.01 e in the median, and by about 0.3 e at most, in perchlorates, where our DFT code's match a calculation with all the electrons."}, "notes": ["Sites are numbered by element in the order of the structure's list, and are given only where an element's atoms differ by 0.05 e or more.", "A Bader charge is not an oxidation state: in a salt it's usually smaller, and in an alloy it also counts how the atoms share the space.", "Our own script averages the atoms' charges, and gives any maximum of the density on a bond between two like atoms of a non-metal or metalloid to those atoms.", "The remaining notes are on the crystal's structure and ground state.", "In our tests on oxides, the gap in r²SCAN with a U missed measured ones by 0.5 eV on average, and was about as often too wide as too narrow.", "r²SCAN+U can choose the wrong magnetic order, or give one to a crystal that really has none."], "values": {"mean_charges_e": {"Mg": 1.77, "Cr": 1.92, "V": 2.07, "H": 0.62, "P": 3.9, "O": -1.48}, "charges_of_unlike_sites_e": {"O1": -1.3, "O2": -1.54, "O3": -1.55, "O4": -1.51, "O5": -1.51}, "mean_basin_volumes_Å3": {"Mg": 4.6, "Cr": 7.7, "V": 8.1, "H": 1.8, "P": 2.7, "O": 14.6}}, "structure": {"cell": {"a": 5.135, "b": 5.362, "c": 7.251, "alpha": 110.6, "beta": 107.93, "gamma": 92.81}, "sites": [["Mg", "1a", 0, 0, 0], ["Cr", "1c", 0, 0.5, 0], ["V", "1f", 0.5, 0, 0.5], ["H", "2i", 0.0164, 0.1406, 0.6918], ["P", "2i", 0.3864, 0.5989, 0.7469], ["O", "2i", 0.1239, 0.8578, 0.2422], ["O", "2i", 0.1977, 0.6897, 0.8803], ["O", "2i", 0.3067, 0.3194, 0.1022], ["O", "2i", 0.3129, 0.2904, 0.6359], ["O", "2i", 0.3437, 0.7502, 0.6013]], "relaxed_in": "r²SCAN+U (U = 1 eV on Cr and 1 eV on V)", "starting_structure": "a calculated one from the Materials Project"}, "ground_state": {"method": "r²SCAN+U", "program": "our DFT code", "energy_above_hull_meV_per_atom": 0, "magnetic_order": "antiferromagnetic"}, "run_times": {"this_property": ["Our DFT code, r²SCAN+U single point with Bader charges (34 atoms, 120 k-points, spin-polarised): 3.0 min on 16 vCPUs (Intel Xeon)."]}}